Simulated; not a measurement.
{"material": "Pt₂Te₃ on ZnO(000-1)", "family": "contacts to zinc oxide and gallium oxide", "design": {"semiconductor": "ZnO", "face": "(000-1)", "contact": "Pt2Te3"}, "name": "Pt₂Te₃ on ZnO(000-1)", "semiconductor": "ZnO", "semiconductor_face": "(000-1)", "contact": "Pt2Te3", "contact_structure": "relaxed from COD 8104023", "contact_space_group": "R-3m", "spin": "none, so any magnetic order is left out", "terminating_element": null, "segregated_element": null, "method": "Periodic cells of alternating semiconductor and contact, each with two interfaces and its own orientation of the contact, which takes the strain. The learned potential PET-MAD chose each cell's endings and arrangement. Our DFT code then relaxed all but the semiconductor's middle in r²SCAN (PAW, 480 eV). A barrier joins r²SCAN's Fermi level to the bulk's HSE06 band edges through the electrostatic potential in that middle, with spin–orbit coupling in the valence edge. It is the named face's, and the interface energy is the mean of that face's and the opposite one's. The interface energy is against the bulk semiconductor and the strained contact, whose strain energy is the learned potential's, at the chemical potentials given, which are in the middle of any range that is left free, and against the pure element for any added atoms. That with no reservoir has each cell at the potentials that favour it least, of those that the two crystals allow. A relaxation has settled once its forces are under 0.12 eV/Å and the next step promises under 0.03 eV, or once they are under 0.35 eV/Å and two steps have gained under 0.03 eV.", "check_against_measurements": {"summary": "This method failed its comparison with measurements on such contacts. Against published electron barriers of 28 contacts on ZnO and β-Ga₂O₃, it was 0.57 eV off (root mean square), and 0.28 eV too low on average. The difference between two contacts was 0.75 eV off, which is worse than the 0.25 eV of predicting none, as it makes barriers vary with the metal far more than measured ones do. Compounds and interface energies are unchecked. That comparison came before the search was made to favour stoichiometric faces, and a rerun of most of its cases was still worse than predicting none. The calculated gaps of ZnO and β-Ga₂O₃ are only 2.50 and 4.19 eV, against a measured 3.35 (as quoted in Allen's thesis, University of Canterbury, 2008) and 4.88 (as quoted by Mock et al., Physical Review B 96, 245205, 2017), so hole barriers are probably too low. So these values are this method's, and aren't known to be a real contact's.", "properties": {}}, "notes": ["on this polar face the barrier is rough, as the potential's slope in the semiconductor's middle is followed in a straight line to the face", "every interface is clean and at 0 K; the search lets the outer 3 to 4 Å of each crystal mix, which for a reactive metal can take up most or all of the contact, as that may be only 11 Å thick", "the search is short and can miss the lowest arrangement, and the barriers have no image lowering or band bending", "the k-mesh is shifted to leave out the zone's centre, so states at a band's very edge aren't sampled; a negative barrier means that the Fermi level lies in the band, and its size is rough", "VASP supplied the band edges' small steps from the k-mesh to the true extrema, and the spin–orbit shift", "in choosing the cells, any more or less O than a stoichiometric face has was priced at whichever end of the semiconductor's range of chemical potentials favours it least", "the search could add or remove outer atoms, so the element that meets the contact needn't be the one that usually ends this face"], "caution": "Some of these results are doubtful; see the notes after them.", "electron_barrier_eV": 1.57, "hole_barrier_eV": 0.93, "hse06_band_gap_eV": 2.5, "interface_energy_J_per_m2": 1.22, "interface_energy_with_no_reservoir_J_per_m2": 1.27, "values_are": "means over the cells", "cells_without_a_result": 0, "barrier_standard_error_eV": 0.44, "barrier_standard_error_is": "from these cells' scatter", "chemical_potentials_against_the_elements_eV": {"Zn": -1.64, "O": -1.64, "Pt": -0.53, "Te": -0.35}, "cells": [{"contact_face": "(0001)", "contact_strains_percent": [6.6, 6.6], "area_angstrom2": 63.6, "formula": "O63Pt16Te24Zn63", "electron_barrier_eV": 1.14, "hole_barrier_eV": 1.36, "interface_energy_J_per_m2": 1.16, "rough_electron_barrier_at_the_opposite_face_eV": -0.68, "k_mesh": [4, 4, 1], "largest_force_eV_per_angstrom": 0.091, "relaxation_settled": true, "thickest_mixed_layer_angstrom": 0.0, "contact_atoms": 40, "contact_atoms_over_3.6_angstrom_from_the_semiconductors": 32, "structure_from_the_learned_potential": {"lattice_angstrom": [[6.478, 5.61, 0.0], [-8.097, 2.805, 0.0], [-0.817, 3.187, 40.04]], "species": ["Te", "Te", "Te", "Te", "Pt", "Pt", "Pt", "Pt", "Te", "Te", "Te", "Te", "Zn", "Zn", "Zn", "Zn", "Zn", "O", "O", "O", "Zn", "O", "O", "Zn", "O", "O", "Zn", "Zn", "Zn", "Zn", "Zn", "Zn", "Zn", "O", "O", "O", "O", "O", "O", "O", "Zn", "Zn", "Zn", "Zn", "Zn", "Zn", "Zn", "O", "O", "O", "O", "O", "O", "O", "Zn", "Zn", "Zn", "Zn", "Zn", "Zn", "Zn", "O", "O", "O", "O", "O", "O", "O", "Zn", "Zn", "Zn", "Zn", "Zn", "Zn", "Zn", "O", "O", "O", "O", "O", "O", "O", "Zn", "Zn", "Zn", "Zn", "Zn", "Zn", "Zn", "O", "O", "O", "O", "O", "O", "O", "Zn", "Zn", "Zn", "Zn", "Zn", "Zn", "Zn", "O", "O", "O", "O", "O", "O", "O", "Zn", "Zn", "Zn", "Zn", "Zn", "Zn", "Zn", "O", "O", "O", "O", "O", "O", "O", "Zn", "Zn", "Zn", "Zn", "Zn", "Zn", "Zn", "O", "O", "O", "O", "O", "O", "O", "Te", "Te", "Te", "Te", "Pt", "Pt", "Pt", "Pt", "Te", "Te", "Te", "Te", "Te", "Te", "Te", "Te", "Pt", "Pt", "Pt", "Pt", "Pt", "Pt", "Pt", "Pt", "Te", "Te", "Te", "Te"], "cartesian_positions_angstrom": [[-4.186, 5.321, -15.835], [-0.828, 7.8, -15.826], [3.455, 6.666, -15.843], [0.008, 3.792, -15.664], [-6.447, 4.708, -14.506], [4.873, 4.725, -14.506], [-2.442, 3.328, -14.524], [0.845, 6.145, -14.526], [-4.841, 2.846, -13.388], [2.478, 4.543, -13.127], [-0.547, 1.262, -13.094], [-1.892, 5.533, -13.097], [1.665, 2.855, -10.665], [-0.016, 0.068, -10.756], [-4.853, 2.817, -10.708], [-3.183, 5.607, -10.758], [-0.068, 5.649, -10.711], [-6.462, 3.79, -10.13], [-1.612, 6.65, -10.055], [-0.002, 3.757, -10.19], [-1.606, 2.751, -10.716], [-3.199, 3.719, -10.14], [3.311, 3.699, -10.064], [3.197, 5.579, -10.757], [1.573, 6.543, -10.144], [-1.705, 0.911, -10.063], [-6.478, 3.75, -8.108], [-1.622, 6.577, -8.067], [-3.23, 3.744, -8.118], [3.264, 3.737, -8.068], [-0.003, 3.75, -8.123], [1.614, 6.546, -8.12], [-1.64, 0.929, -8.071], [-1.61, 2.814, -7.531], [3.217, 5.609, -7.502], [-0.002, 5.61, -7.532], [1.613, 2.819, -7.537], [-4.855, 2.811, -7.541], [-3.22, 5.601, -7.501], [-8.095, 2.836, -7.499], [-4.857, 2.807, -5.53], [-3.235, 5.606, -5.502], [-1.617, 2.81, -5.524], [0.001, 5.61, -5.524], [0.002, 0.01, -5.5], [1.616, 2.809, -5.526], [3.231, 5.613, -5.504], [-6.47, 3.748, -4.924], [3.238, 3.74, -4.923], [-3.238, 3.735, -4.922], [-1.616, 6.55, -4.922], [-1.624, 0.942, -4.922], [0.0, 3.744, -4.925], [1.613, 6.552, -4.922], [-6.478, 3.74, -2.929], [3.239, 3.74, -2.929], [-3.239, 3.74, -2.929], [-1.619, 6.545, -2.929], [-1.619, 0.935, -2.929], [0.0, 3.74, -2.929], [1.619, 6.545, -2.929], [-4.858, 2.805, -2.296], [-3.239, 5.61, -2.296], [-1.619, 2.805, -2.296], [0.0, 5.61, -2.296], [0.0, 0.0, -2.296], [1.619, 2.805, -2.296], [3.239, 5.61, -2.296], [-4.858, 2.805, -0.316], [-3.239, 5.61, -0.316], [-1.619, 2.805, -0.316], [0.0, 5.61, -0.316], [0.0, 0.0, -0.316], [1.619, 2.805, -0.316], [3.239, 5.61, -0.316], [-6.478, 3.74, 0.316], [3.239, 3.74, 0.316], [-3.239, 3.74, 0.316], [-1.619, 6.545, 0.316], [-1.619, 0.935, 0.316], [0.0, 3.74, 0.316], [1.619, 6.545, 0.316], [-6.478, 3.74, 2.296], [3.239, 3.74, 2.296], [-3.239, 3.74, 2.296], [-1.619, 6.545, 2.296], [-1.619, 0.935, 2.296], [0.0, 3.74, 2.296], [1.619, 6.545, 2.296], [-4.858, 2.805, 2.929], [-3.239, 5.61, 2.929], [-1.619, 2.805, 2.929], [0.0, 5.61, 2.929], [0.0, 0.0, 2.929], [1.619, 2.805, 2.929], [3.239, 5.61, 2.929], [-4.853, 2.797, 4.913], [-3.24, 5.603, 4.915], [-1.62, 2.802, 4.915], [-0.003, 5.605, 4.915], [-0.008, -0.01, 4.913], [1.617, 2.808, 4.913], [3.237, 5.605, 4.897], [-6.479, 3.736, 5.501], [3.239, 3.746, 5.534], [-3.238, 3.736, 5.532], [-1.621, 6.539, 5.532], [-1.631, 0.927, 5.533], [-0.003, 3.737, 5.532], [1.627, 6.534, 5.534], [3.245, 3.754, 7.513], [1.634, 6.519, 7.513], [-1.644, 0.922, 7.512], [-6.479, 3.732, 7.478], [-1.621, 6.529, 7.526], [-3.233, 3.734, 7.527], [-0.008, 3.735, 7.528], [-1.621, 2.776, 8.12], [-0.013, 0.006, 8.082], [0.016, 5.613, 8.119], [-4.866, 2.78, 8.083], [-3.257, 5.611, 8.12], [1.636, 2.801, 8.082], [3.238, 5.602, 8.26], [-4.87, 2.892, 10.057], [0.088, -0.053, 10.055], [1.536, 2.737, 10.055], [-1.599, 2.841, 10.128], [-3.21, 5.555, 10.128], [-0.057, 5.593, 10.126], [3.238, 5.597, 10.232], [0.021, 3.747, 10.607], [-3.237, 3.699, 10.608], [-1.65, 6.545, 10.607], [-6.48, 3.729, 10.665], [-1.584, 0.924, 10.855], [1.598, 6.563, 10.851], [3.218, 3.694, 10.852], [2.528, 3.27, 12.872], [-4.901, 1.744, 12.876], [-0.888, 0.526, 12.876], [-1.628, 4.652, 13.005], [-4.033, 4.259, 14.198], [-0.768, 6.93, 14.2], [-0.087, 2.766, 14.199], [3.228, 5.586, 14.142], [-6.488, 3.718, 15.33], [-2.586, 2.332, 15.44], [0.858, 4.984, 15.437], [-3.163, 6.641, 15.438], [-4.843, 1.865, 18.15], [-0.837, 0.394, 18.152], [-1.6, 4.634, 18.149], [2.408, 3.258, 18.139], [-0.806, 6.976, 19.208], [3.224, 5.579, 19.212], [-4.046, 4.19, 19.2], [-0.004, 2.759, 19.201], [-2.434, 2.304, 20.57], [-6.461, 3.706, 20.573], [0.802, 5.088, 20.58], [-3.248, 6.525, 20.576], [-4.835, 1.774, 21.663], [-0.774, 0.493, 21.664], [-1.683, 4.645, 21.666], [2.439, 3.234, 21.661]]}, "structure_relaxed_in_r2scan": {"lattice_angstrom": [[6.478, 5.61, 0.0], [-8.097, 2.805, 0.0], [-0.925, 3.144, 40.018]], "species": ["Te", "Te", "Te", "Te", "Pt", "Pt", "Pt", "Pt", "Te", "Te", "Te", "Te", "Zn", "Zn", "Zn", "Zn", "Zn", "O", "O", "O", "Zn", "O", "O", "Zn", "O", "O", "Zn", "Zn", "Zn", "Zn", "Zn", "Zn", "Zn", "O", "O", "O", "O", "O", "O", "O", "Zn", "Zn", "Zn", "Zn", "Zn", "Zn", "Zn", "O", "O", "O", "O", "O", "O", "O", "Zn", "Zn", "Zn", "Zn", "Zn", "Zn", "Zn", "O", "O", "O", "O", "O", "O", "O", "Zn", "Zn", "Zn", "Zn", "Zn", "Zn", "Zn", "O", "O", "O", "O", "O", "O", "O", "Zn", "Zn", "Zn", "Zn", "Zn", "Zn", "Zn", "O", "O", "O", "O", "O", "O", "O", "Zn", "Zn", "Zn", "Zn", "Zn", "Zn", "Zn", "O", "O", "O", "O", "O", "O", "O", "Zn", "Zn", "Zn", "Zn", "Zn", "Zn", "Zn", "O", "O", "O", "O", "O", "O", "O", "Zn", "Zn", "Zn", "Zn", "Zn", "Zn", "Zn", "O", "O", "O", "O", "O", "O", "O", "Te", "Te", "Te", "Te", "Pt", "Pt", "Pt", "Pt", "Te", "Te", "Te", "Te", "Te", "Te", "Te", "Te", "Pt", "Pt", "Pt", "Pt", "Pt", "Pt", "Pt", "Pt", "Te", "Te", "Te", "Te"], "cartesian_positions_angstrom": [[-4.373, 5.525, -15.933], [-0.882, 7.572, -15.925], [3.753, 6.751, -15.935], [0.021, 3.802, -15.565], [-6.428, 4.773, -14.454], [4.902, 4.742, -14.516], [-2.377, 3.305, -14.48], [0.81, 6.137, -14.515], [-4.827, 2.853, -13.515], [2.557, 4.743, -13.114], [-0.409, 1.131, -13.048], [-2.071, 5.508, -13.059], [1.664, 2.844, -10.687], [0.011, 0.016, -10.726], [-4.86, 2.805, -10.84], [-3.245, 5.587, -10.737], [-0.097, 5.649, -10.752], [-6.436, 3.784, -10.128], [-1.638, 6.61, -10.036], [-0.012, 3.747, -10.236], [-1.615, 2.722, -10.759], [-3.212, 3.676, -10.147], [3.277, 3.716, -10.057], [3.203, 5.623, -10.744], [1.534, 6.552, -10.151], [-1.681, 0.903, -10.049], [-6.47, 3.742, -8.131], [-1.63, 6.562, -8.067], [-3.241, 3.726, -8.149], [3.25, 3.739, -8.076], [-0.01, 3.745, -8.169], [1.599, 6.55, -8.152], [-1.636, 0.927, -8.076], [-1.611, 2.816, -7.528], [3.207, 5.614, -7.5], [-0.004, 5.596, -7.527], [1.598, 2.814, -7.535], [-4.858, 2.802, -7.521], [-3.238, 5.586, -7.498], [-8.09, 2.828, -7.491], [-4.859, 2.805, -5.53], [-3.24, 5.601, -5.509], [-1.618, 2.811, -5.533], [-0.0, 5.605, -5.532], [0.003, 0.008, -5.504], [1.611, 2.808, -5.536], [3.226, 5.614, -5.511], [-6.471, 3.749, -4.917], [3.233, 3.738, -4.921], [-3.239, 3.732, -4.915], [-1.619, 6.545, -4.92], [-1.626, 0.94, -4.919], [-0.002, 3.741, -4.917], [1.608, 6.549, -4.914], [-6.478, 3.74, -2.929], [3.239, 3.74, -2.929], [-3.239, 3.74, -2.929], [-1.619, 6.545, -2.929], [-1.619, 0.935, -2.929], [0.0, 3.74, -2.929], [1.619, 6.545, -2.929], [-4.858, 2.805, -2.296], [-3.239, 5.61, -2.296], [-1.619, 2.805, -2.296], [0.0, 5.61, -2.296], [0.0, 0.0, -2.296], [1.619, 2.805, -2.296], [3.239, 5.61, -2.296], [-4.858, 2.805, -0.316], [-3.239, 5.61, -0.316], [-1.619, 2.805, -0.316], [0.0, 5.61, -0.316], [0.0, 0.0, -0.316], [1.619, 2.805, -0.316], [3.239, 5.61, -0.316], [-6.478, 3.74, 0.316], [3.239, 3.74, 0.316], [-3.239, 3.74, 0.316], [-1.619, 6.545, 0.316], [-1.619, 0.935, 0.316], [0.0, 3.74, 0.316], [1.619, 6.545, 0.316], [-6.478, 3.74, 2.296], [3.239, 3.74, 2.296], [-3.239, 3.74, 2.296], [-1.619, 6.545, 2.296], [-1.619, 0.935, 2.296], [0.0, 3.74, 2.296], [1.619, 6.545, 2.296], [-4.858, 2.805, 2.929], [-3.239, 5.61, 2.929], [-1.619, 2.805, 2.929], [0.0, 5.61, 2.929], [0.0, 0.0, 2.929], [1.619, 2.805, 2.929], [3.239, 5.61, 2.929], [-4.849, 2.796, 4.917], [-3.238, 5.603, 4.919], [-1.619, 2.803, 4.919], [-0.001, 5.604, 4.919], [-0.007, -0.01, 4.916], [1.619, 2.81, 4.916], [3.239, 5.605, 4.899], [-6.477, 3.736, 5.492], [3.242, 3.747, 5.532], [-3.237, 3.736, 5.534], [-1.619, 6.538, 5.53], [-1.631, 0.927, 5.53], [-0.002, 3.736, 5.533], [1.628, 6.531, 5.531], [3.25, 3.753, 7.512], [1.634, 6.514, 7.512], [-1.644, 0.924, 7.509], [-6.476, 3.732, 7.468], [-1.62, 6.524, 7.526], [-3.231, 3.732, 7.533], [-0.006, 3.734, 7.53], [-1.616, 2.773, 8.124], [-0.012, 0.006, 8.071], [0.017, 5.611, 8.122], [-4.869, 2.775, 8.075], [-3.256, 5.61, 8.12], [1.642, 2.797, 8.076], [3.241, 5.601, 8.265], [-4.873, 2.896, 10.044], [0.106, -0.06, 10.033], [1.539, 2.729, 10.045], [-1.593, 2.853, 10.134], [-3.2, 5.545, 10.131], [-0.062, 5.587, 10.132], [3.241, 5.594, 10.227], [0.034, 3.743, 10.603], [-3.24, 3.689, 10.591], [-1.65, 6.55, 10.604], [-6.479, 3.727, 10.672], [-1.58, 0.925, 10.877], [1.598, 6.549, 10.863], [3.231, 3.695, 10.859], [2.605, 3.301, 12.869], [-4.867, 1.693, 12.86], [-0.893, 0.573, 12.847], [-1.583, 4.681, 13.067], [-3.974, 4.316, 14.204], [-0.698, 6.925, 14.192], [-0.078, 2.771, 14.193], [3.279, 5.599, 14.125], [-6.434, 3.731, 15.287], [-2.576, 2.354, 15.445], [0.977, 4.899, 15.504], [-3.072, 6.733, 15.489], [-4.907, 1.885, 18.167], [-0.916, 0.349, 18.14], [-1.667, 4.645, 18.166], [2.286, 3.27, 18.088], [-0.837, 6.977, 19.246], [3.194, 5.557, 19.219], [-4.097, 4.165, 19.194], [-0.074, 2.802, 19.214], [-2.442, 2.298, 20.572], [-6.502, 3.759, 20.541], [0.798, 5.092, 20.579], [-3.291, 6.484, 20.571], [-4.823, 1.731, 21.68], [-0.752, 0.533, 21.665], [-1.715, 4.654, 21.687], [2.439, 3.246, 21.644]]}}, {"contact_face": "(0001)", "contact_strains_percent": [-7.0, -7.0], "area_angstrom2": 36.3, "formula": "O36Pt15Te24Zn36", "electron_barrier_eV": 2.01, "hole_barrier_eV": 0.49, "interface_energy_J_per_m2": 1.27, "rough_electron_barrier_at_the_opposite_face_eV": -0.86, "k_mesh": [6, 6, 1], "largest_force_eV_per_angstrom": 0.112, "relaxation_settled": true, "thickest_mixed_layer_angstrom": 0.0, "contact_atoms": 39, "contact_atoms_over_3.6_angstrom_from_the_semiconductors": 33, "structure_from_the_learned_potential": {"lattice_angstrom": [[6.478, 0.0, 0.0], [3.239, 5.61, 0.0], [2.253, 0.78, 50.109]], "species": ["Te", "Te", "Te", "Pt", "Pt", "Pt", "Te", "Te", "Te", "Zn", "Zn", "Zn", "O", "O", "Zn", "O", "O", "Zn", "Zn", "Zn", "Zn", "O", "O", "O", "O", "Zn", "Zn", "Zn", "Zn", "O", "O", "O", "O", "Zn", "Zn", "Zn", "Zn", "O", "O", "O", "O", "Zn", "Zn", "Zn", "Zn", "O", "O", "O", "O", "Zn", "Zn", "Zn", "Zn", "O", "O", "O", "O", "Zn", "Zn", "Zn", "Zn", "O", "O", "O", "O", "Zn", "Zn", "Zn", "Zn", "O", "O", "O", "O", "Zn", "Zn", "Zn", "O", "Zn", "O", "O", "O", "Te", "Te", "Te", "Pt", "Pt", "Pt", "Te", "Te", "Te", "Te", "Te", "Te", "Pt", "Pt", "Pt", "Pt", "Pt", "Pt", "Te", "Te", "Te", "Te", "Te", "Te", "Pt", "Pt", "Pt", "Te", "Te", "Te"], "cartesian_positions_angstrom": [[1.847, 0.58, -16.458], [8.349, 4.326, -16.461], [5.074, 2.473, -16.502], [6.148, 4.317, -14.908], [2.949, 2.471, -14.897], [6.195, 0.554, -14.9], [7.279, 2.454, -13.376], [3.994, 0.549, -13.388], [4.091, 4.251, -13.071], [8.041, 2.792, -10.677], [3.296, 0.043, -10.71], [4.832, 2.851, -10.778], [6.451, 3.789, -10.127], [1.641, 0.916, -10.132], [3.267, 5.555, -10.696], [3.176, 3.694, -10.045], [4.935, 0.983, -10.141], [6.468, 3.757, -8.101], [1.627, 0.933, -8.095], [3.223, 3.729, -8.052], [4.883, 0.957, -8.11], [0.008, 0.003, -7.523], [4.863, 2.816, -7.515], [8.068, 2.799, -7.514], [3.261, 0.019, -7.535], [0.001, 0.003, -5.514], [1.612, 2.804, -5.508], [3.246, 0.007, -5.523], [4.859, 2.807, -5.508], [4.862, 0.938, -4.925], [6.477, 3.751, -4.926], [1.623, 0.934, -4.927], [3.235, 3.742, -4.929], [4.858, 0.935, -2.929], [6.478, 3.74, -2.929], [1.619, 0.935, -2.929], [3.239, 3.74, -2.929], [0.0, 0.0, -2.296], [1.619, 2.805, -2.296], [3.239, 0.0, -2.296], [4.858, 2.805, -2.296], [0.0, 0.0, -0.316], [1.619, 2.805, -0.316], [3.239, 0.0, -0.316], [4.858, 2.805, -0.316], [4.858, 0.935, 0.316], [6.478, 3.74, 0.316], [1.619, 0.935, 0.316], [3.239, 3.74, 0.316], [4.858, 0.935, 2.296], [6.478, 3.74, 2.296], [1.619, 0.935, 2.296], [3.239, 3.74, 2.296], [0.0, 0.0, 2.929], [1.619, 2.805, 2.929], [3.239, 0.0, 2.929], [4.858, 2.805, 2.929], [-0.006, -0.011, 4.916], [1.618, 2.798, 4.917], [3.238, -0.011, 4.915], [4.854, 2.795, 4.925], [4.855, 0.922, 5.528], [6.478, 3.732, 5.523], [1.617, 0.925, 5.512], [3.234, 3.734, 5.527], [6.476, 3.724, 7.52], [4.852, 0.914, 7.526], [3.237, 3.73, 7.528], [1.617, 0.916, 7.498], [9.723, 5.605, 8.124], [8.095, 2.778, 8.11], [6.463, 5.596, 8.126], [4.857, 2.789, 8.073], [9.671, 5.575, 10.131], [8.101, 2.829, 10.106], [6.507, 5.552, 10.131], [1.61, 0.895, 10.838], [4.853, 2.778, 10.087], [3.247, 3.716, 10.634], [6.477, 3.7, 10.652], [4.839, 0.928, 10.657], [8.442, 5.023, 13.092], [5.099, 3.223, 13.108], [1.98, 1.436, 12.944], [6.29, 1.348, 14.554], [6.232, 5.126, 14.56], [3.05, 3.293, 14.791], [4.148, 1.324, 16.15], [7.272, 3.251, 16.155], [4.179, 5.246, 16.297], [5.188, 3.255, 19.454], [8.434, 5.12, 19.454], [1.962, 1.396, 19.448], [6.27, 5.128, 20.884], [6.276, 1.385, 20.882], [3.036, 3.26, 20.898], [4.117, 1.384, 22.466], [7.349, 3.257, 22.466], [4.116, 5.131, 22.471], [5.192, 3.257, 23.909], [8.433, 5.125, 23.909], [1.958, 1.392, 23.906], [6.271, 5.106, 27.211], [6.272, 1.369, 27.217], [3.032, 3.238, 27.218], [4.11, 1.365, 28.783], [7.349, 3.238, 28.787], [4.112, 5.107, 28.784], [5.189, 3.238, 30.359], [8.426, 5.108, 30.362], [1.953, 1.364, 30.359]]}, "structure_relaxed_in_r2scan": {"lattice_angstrom": [[6.478, 0.0, 0.0], [3.239, 5.61, 0.0], [2.325, 0.688, 50.394]], "species": ["Te", "Te", "Te", "Pt", "Pt", "Pt", "Te", "Te", "Te", "Zn", "Zn", "Zn", "O", "O", "Zn", "O", "O", "Zn", "Zn", "Zn", "Zn", "O", "O", "O", "O", "Zn", "Zn", "Zn", "Zn", "O", "O", "O", "O", "Zn", "Zn", "Zn", "Zn", "O", "O", "O", "O", "Zn", "Zn", "Zn", "Zn", "O", "O", "O", "O", "Zn", "Zn", "Zn", "Zn", "O", "O", "O", "O", "Zn", "Zn", "Zn", "Zn", "O", "O", "O", "O", "Zn", "Zn", "Zn", "Zn", "O", "O", "O", "O", "Zn", "Zn", "Zn", "O", "Zn", "O", "O", "O", "Te", "Te", "Te", "Pt", "Pt", "Pt", "Te", "Te", "Te", "Te", "Te", "Te", "Pt", "Pt", "Pt", "Pt", "Pt", "Pt", "Te", "Te", "Te", "Te", "Te", "Te", "Pt", "Pt", "Pt", "Te", "Te", "Te"], "cartesian_positions_angstrom": [[1.85, 0.539, -16.415], [8.354, 4.297, -16.418], [4.961, 2.631, -16.537], [6.15, 4.303, -14.852], [2.927, 2.446, -14.847], [6.17, 0.573, -14.956], [7.241, 2.403, -13.389], [4.036, 0.537, -13.415], [4.085, 4.207, -13.021], [8.047, 2.79, -10.707], [3.306, 0.043, -10.75], [4.848, 2.841, -10.827], [6.464, 3.791, -10.128], [1.652, 0.91, -10.132], [3.275, 5.542, -10.723], [3.177, 3.681, -10.04], [4.95, 0.98, -10.144], [6.471, 3.757, -8.128], [1.632, 0.93, -8.123], [3.225, 3.723, -8.072], [4.891, 0.957, -8.139], [0.013, -0.0, -7.514], [4.868, 2.813, -7.502], [8.069, 2.794, -7.504], [3.268, 0.02, -7.529], [0.006, 0.003, -5.521], [1.614, 2.804, -5.514], [3.25, 0.008, -5.532], [4.865, 2.809, -5.513], [4.866, 0.938, -4.918], [6.48, 3.752, -4.918], [1.628, 0.933, -4.919], [3.238, 3.74, -4.922], [4.858, 0.935, -2.929], [6.478, 3.74, -2.929], [1.619, 0.935, -2.929], [3.239, 3.74, -2.929], [0.0, 0.0, -2.296], [1.619, 2.805, -2.296], [3.239, 0.0, -2.296], [4.858, 2.805, -2.296], [0.0, 0.0, -0.316], [1.619, 2.805, -0.316], [3.239, 0.0, -0.316], [4.858, 2.805, -0.316], [4.858, 0.935, 0.316], [6.478, 3.74, 0.316], [1.619, 0.935, 0.316], [3.239, 3.74, 0.316], [4.858, 0.935, 2.296], [6.478, 3.74, 2.296], [1.619, 0.935, 2.296], [3.239, 3.74, 2.296], [0.0, 0.0, 2.929], [1.619, 2.805, 2.929], [3.239, 0.0, 2.929], [4.858, 2.805, 2.929], [-0.003, -0.01, 4.922], [1.621, 2.8, 4.924], [3.242, -0.01, 4.921], [4.857, 2.795, 4.932], [4.857, 0.923, 5.524], [6.479, 3.732, 5.517], [1.619, 0.926, 5.507], [3.237, 3.734, 5.523], [6.476, 3.724, 7.519], [4.851, 0.91, 7.528], [3.236, 3.729, 7.528], [1.616, 0.914, 7.496], [9.723, 5.603, 8.122], [8.094, 2.775, 8.102], [6.46, 5.594, 8.121], [4.857, 2.785, 8.072], [9.684, 5.578, 10.125], [8.097, 2.823, 10.094], [6.497, 5.555, 10.125], [1.611, 0.905, 10.821], [4.855, 2.776, 10.079], [3.245, 3.714, 10.629], [6.478, 3.701, 10.658], [4.841, 0.92, 10.652], [8.427, 5.106, 13.06], [5.088, 3.305, 13.12], [1.983, 1.464, 12.971], [6.285, 1.4, 14.529], [6.262, 5.167, 14.563], [3.027, 3.338, 14.747], [4.164, 1.378, 16.113], [7.291, 3.257, 16.174], [4.181, 5.266, 16.213], [5.183, 3.232, 19.496], [8.446, 5.109, 19.492], [1.964, 1.379, 19.479], [6.286, 5.096, 20.877], [6.29, 1.357, 20.894], [3.043, 3.23, 20.912], [4.091, 1.422, 22.517], [7.309, 3.312, 22.532], [4.093, 5.17, 22.525], [5.157, 3.275, 23.94], [8.424, 5.156, 23.939], [1.938, 1.425, 23.922], [6.282, 5.084, 27.201], [6.281, 1.358, 27.214], [3.033, 3.224, 27.216], [4.122, 1.344, 28.738], [7.359, 3.218, 28.757], [4.125, 5.086, 28.741], [5.194, 3.202, 30.292], [8.456, 5.082, 30.294], [1.969, 1.341, 30.287]]}}], "notes_on_the_results": {"notes": ["at hole barriers under 0.90 eV the Fermi level is inside r²SCAN's own valence band, whose holes may hold the barrier up", "the search could add or remove atoms at the chemical potentials given, as if from a reservoir, and the interface energy includes what that gained; had the two crystals been their only source, with pure elements left over, the same cells would give 1.27 J/m², or less if those elements reacted in turn"]}, "run_times": ["structure search with the learned potential PET-MAD, 2 runs (111 to 166 atoms): 512 to 903 s each on 16 vCPUs (AMD EPYC).", "r²SCAN relaxation in our DFT code, 2 runs (111 to 166 atoms): 126 to 299 s each on 16 vCPUs (AMD EPYC, Intel Xeon).", "r²SCAN single point in our DFT code (166 atoms): 1,051 s on 16 vCPUs (AMD EPYC).", "r²SCAN single point in our DFT code (111 atoms): 460 s on 16 vCPUs (Intel Xeon)."]}